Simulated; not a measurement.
{"formula": "Y6SiAs2Se3", "space_group": "C2/m", "property": "electric field gradients and quadrupole couplings", "method": {"name": "r²SCAN", "program": "dft", "known_error": "In our tests on 74 crystals, 83 quadrupole couplings of various elements lay typically 10% from the measured ones, and within 25% four times in five, though small ones can be far off."}, "notes": ["The gradients are for atoms at rest. Vzz is the tensor's principal value of largest size. A coupling is the size of eQVzz/h, for the isotope's tabulated quadrupole moment Q (Stone, IAEA, INDC(NDS)-0833, 2021). A site's number counts its element's sites in the structure's order."], "caution": "Some of these results are doubtful; see the notes after them.", "values": {"sites": {"Y1": {"Vzz_1e21_V_per_m2": -2.43, "asymmetry": 0.15}, "Y2": {"Vzz_1e21_V_per_m2": 0.34, "asymmetry": 0.05}, "Y3": {"Vzz_1e21_V_per_m2": 2.24, "asymmetry": 0.45}, "Si": {"Vzz_1e21_V_per_m2": 0.22, "asymmetry": 0.16}, "As": {"Vzz_1e21_V_per_m2": 1.26, "asymmetry": 0.24, "Vzz_axis": "at 55° to its shortest bond (to Y)", "isotope": "75As", "quadrupole_coupling_size_MHz": 9.5, "highest_NQR_line_MHz": 4.8}, "Se1": {"Vzz_1e21_V_per_m2": -1.45, "asymmetry": 0.09}, "Se2": {"Vzz_1e21_V_per_m2": -1.3, "asymmetry": 0.11}}}, "structure": {"cell": {"a": 17.926, "b": 4.1, "c": 8.243, "beta": 103.57}, "sites": [["Y", "4i", 0.1614, 0, 0.0878], ["Y", "4i", 0.1691, 0, 0.5762], ["Y", "4i", 0.4983, 0, 0.7616], ["Si", "2a", 0, 0, 0], ["As", "4i", 0.3328, 0, 0.6656], ["Se", "2c", 0, 0, 0.5], ["Se", "4i", 0.3319, 0, 0.1675]], "relaxed_in": "r²SCAN", "starting_structure": "a calculated one from the Alexandria database"}, "ground_state": {"method": "r²SCAN", "program": "dft", "energy_above_hull_meV_per_atom": 6, "magnetic_order": "none"}, "notes_on_the_results": {"notes": ["By Löwdin's projections, As's p orbital along the axis of Vzz holds 1.37 electrons, and the two across it 1.36 each on average. These counts move charge from anions to cations, so they compare only between sites with like neighbours, and to about 0.03 electron. In our tests an imbalance of under 0.2 electron followed the gradient poorly.", "At Y1, Y2, Y3, Si, Se1 and Se2, a coarser mesh of k-points may change the gradient by up to a quarter, or by 0.04 × 10²¹ V/m² where it is small."]}, "run_times": {"this_property": ["r²SCAN single point with electric field gradients, 2 runs (12 atoms): 14 s (288 k-points) and 25 s (756 k-points) on 16 vCPUs (AMD EPYC).", "r²SCAN single point (12 atoms, 288 k-points): 19 s on 16 vCPUs (AMD EPYC).", "Together these used 15 vCPU-minutes."]}}